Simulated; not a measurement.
{"formula": "C7H7BrN2O", "space_group": "P-1", "property": "refractive index and optical absorption", "method": {"name": "r²SCAN+rVV10 by independent particles, moved to HSE06's gap, without excitons, local fields, phonons or spin–orbit coupling", "program": "dft", "known_error": "In our tests on three crystals of molecules or rare-gas atoms the refractive index was 6 to 9% too high, partly because their relaxed cells are denser than the measured ones."}, "notes": ["Local fields, which are strong in a molecule or a molecular ion, would lower the index most along its bonds, and can halve the birefringence, though they hardly changed a carbonate's.", "The onsets rest on HSE06's gap, which is too narrow in such crystals, and leave out excitons, which lower a real edge and so take back much of that error, or reverse it. In our two tests, that gap lay 0.3 and 0.4 eV above the measured edge of absorption.", "The remaining notes are on the crystal's structure and ground state.", "In a crystal of molecules, the gap in r²SCAN+rVV10 was typically 35 to 45% narrower than by G₀W₀ in our tests."], "caution": "Some of these results are doubtful; see the notes after them.", "structure": {"cell": {"a": 7.115, "b": 7.655, "c": 8.207, "alpha": 66.23, "beta": 66.46, "gamma": 72.45}, "sites": [["C", "2i", 0.1271, 0.3328, 0.3037], ["C", "2i", 0.1711, 0.1795, 0.0685], ["C", "2i", 0.1773, 0.2365, 0.4868], ["C", "2i", 0.2293, 0.0115, 0.0244], ["C", "2i", 0.2594, 0.0068, 0.3484], ["C", "2i", 0.3065, 0.84, 0.1439], ["C", "2i", 0.3237, 0.8348, 0.3082], ["H", "2i", -0.0386, 0.3905, 0.3269], ["H", "2i", 0.1159, 0.3194, 0.9816], ["H", "2i", 0.2168, 0.016, 0.8958], ["H", "2i", 0.2176, 0.4479, 0.2066], ["H", "2i", 0.2901, 0.9318, 0.6124], ["H", "2i", 0.3582, 0.7094, 0.1053], ["H", "2i", 0.3859, 0.7042, 0.402], ["O", "2i", 0.1539, 0.3076, 0.6025], ["N", "2i", 0.188, 0.1732, 0.2285], ["N", "2i", 0.2524, 0.0436, 0.5001], ["Br", "2i", 0.3453, 0.6329, 0.8025]], "relaxed_in": "r²SCAN+rVV10", "starting_structure": "a measured one from the Crystallography Open Database"}, "values": {"refractive_index_at_long_wavelengths": 1.82, "electronic_permittivity": 3.31, "refractive_index_at_589_nm": 1.87, "refractive_index_at_589_nm_by_polarisation": {"at 30° from a": 1.62, "at 54° from b": 1.94, "at 25° from c": 2.04}, "birefringence_at_long_wavelengths": 0.372, "birefringence_at_589_nm": 0.414, "abbe_number": 18, "onset_of_direct_absorption_at_1_per_μm_eV": 3.6, "onset_above_band_gap_eV": 0.12, "onset_of_direct_absorption_at_10_per_μm_eV": 3.93, "direct_absorption_at_589_nm_per_μm": 0, "efficiency_of_an_ideal_solar_cell_0.5_μm_thick_by_direct_absorption_percent": 1.0}, "ground_state": {"method": "r²SCAN+rVV10", "program": "dft", "energy_above_hull_meV_per_atom": 216, "magnetic_order": "none"}, "notes_on_the_results": {"notes": ["Every transition is moved up by 0.81 eV, which makes the least direct gap 3.47 eV, as in HSE06. That is also its band gap.", "The transition across r²SCAN+rVV10's least direct gap, at Γ, is forbidden or nearly so: its Kane energy 2|p|²/m is under 0.01 eV. The first transition at that point whose mean Kane energy is 1 eV or more lies 2.19 eV higher.", "Some polarisation reaches 1 per μm at 3.55 eV, and at 3.76 eV all of them do, a spread of 0.20 eV. The first polarisation lies at 30° from a and the last at 25° from b, 70° apart.", "Up to 10 eV, the mean ε₂, smoothed by 0.1 eV, has 5 peaks, of which the lowest in energy and the most prominent are 1.6 at 4.3 eV, 2.6 at 5.1 eV, 3.6 at 6.0 eV and 2.9 at 7.0 eV.", "Spin–orbit coupling, which is left out, narrows the band gap by 0.08 eV, and may move the onsets by as much.", "The remaining notes are on the crystal's structure and ground state.", "Its volume ends 6% smaller than in the measured structure from which it began. The calculation leaves out thermal and zero-point expansion."]}, "run_times": {"this_property": ["HSE06 single point with band energies (36 atoms, 36 k-points, bands at 6 k-points): 21 s on 32 vCPUs (AMD EPYC).", "r²SCAN+rVV10 single point with independent-particle optics (36 atoms, 48 k-points, 24-point k-mesh for the optics, 147 bands, k·p interpolation between the k-points): 26 s on 16 vCPUs (AMD EPYC).", "r²SCAN+rVV10 single point with independent-particle optics (36 atoms, 48 k-points, 1 k-point for the optics, 52 empty bands): 17 s on 16 vCPUs (AMD EPYC).", "Together these used 23 vCPU-minutes."]}}